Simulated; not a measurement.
{"formula": "MnRh2Zn", "space_group": "Fm-3m", "property": "magnetic moments under pressure", "method": {"name": "r²SCAN, from cells of slightly less and more volume with the shape and atoms relaxed, at 0 K", "program": "dft", "known_error": "In our tests of r²SCAN on three strongly magnetic metals, the net moment's fall with pressure was within 12% of the measured one in two of them, but three times too small in YFe₂, and in 29 crystals whose d ln m/d ln V was 1 or more, another meta-GGA found no magnetic order in half, and typically differed by a factor of two in the rest."}, "notes": ["The remaining notes are on the crystal's structure and ground state.", "r²SCAN can give a metal moments that are too large, or that the real one lacks, and can choose the wrong order."], "caution": "The crystal's structure or ground state is in some doubt; see the notes after the results.", "structure": {"cell": {"a": 6.003}, "sites": [["Mn", "4a", 0, 0, 0], ["Rh", "8c", 0.25, 0.25, 0.25], ["Zn", "4b", 0.5, 0.5, 0.5]], "relaxed_in": "r²SCAN", "starting_structure": "a calculated one from the Open Quantum Materials Database"}, "values": {"log_moment_slope_with_log_volume": 0.62, "hydrostatic_bulk_modulus_GPa": 187}, "ground_state": {"method": "r²SCAN", "program": "dft", "energy_above_hull_meV_per_atom": 0, "magnetic_order": "antiferromagnetic"}, "notes_on_the_results": {"notes": ["With 2% less and more volume (steps of 0.02 in ln V), and the shape and atoms relaxed, in the same magnetic order, the pressure changes by +3.93 and −3.55 GPa, which is a bulk modulus of 187 GPa.", "The integral of the spin density's size, which is 1.11 μB per atom, changes by −1.25% when squeezed and by +1.23% when stretched, so d ln m/d ln V is 0.62.", "The remaining notes are on the crystal's structure and ground state.", "In its magnetic order, a distortion strains the crystal by up to 0.2%, which is averaged out in the structure that is given."]}, "run_times": {"this_property": ["r²SCAN relaxation in a fixed cell, 5 runs (8 atoms, 864 k-points, spin-polarised): from 10 s (1 step) to 13 s (2 steps) on 16 vCPUs (AMD EPYC), summing to 55 s."]}}